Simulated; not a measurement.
{"formula": "BaAuH2", "space_group": "P2_1/c", "property": "refractive index and optical absorption", "method": {"name": "r²SCAN by independent particles, moved to HSE06's gap, without excitons, local fields, phonons or spin–orbit coupling", "program": "dft", "known_error": "In our tests on 54 crystals with direct gaps over 1.2 eV, it missed the refractive index measured below the gap by 3% on average, while Abbe numbers were about a quarter too high, and absorption near the edge was often only half the measured."}, "notes": ["If p, d or f levels of Au form a band edge, spin–orbit coupling mixes them, which can shrink the spread between polarisations.", "The onsets share the error of HSE06's gap. In our tests on 150 semiconductors to which it gave 1 to 4 eV, HSE06 missed the measured gap by 0.3 eV on average, and was up to about 1 eV too narrow in ionic ones.", "Coordinates of k are in the reciprocal axes of the conventional cell.", "The remaining notes are on the crystal's structure and ground state.", "The gap in r²SCAN is typically 20 to 30% too narrow, by our tests."], "caution": "Some of these results are doubtful; see the notes after them.", "values": {"refractive_index_at_long_wavelengths": 2.56, "electronic_permittivity": 6.57, "refractive_index_at_589_nm": 2.94, "refractive_index_at_589_nm_by_polarisation": {"at 14° from c": 2.76, "along b": 2.96, "at 12° from a": 3.1}, "birefringence_at_long_wavelengths": 0.152, "birefringence_at_589_nm": 0.339, "abbe_number": null, "onset_of_direct_absorption_at_1_per_μm_eV": 2.27, "onset_above_band_gap_eV": 0.58, "onset_of_direct_absorption_at_10_per_μm_eV": 2.74, "direct_absorption_at_589_nm_per_μm": 0, "efficiency_of_an_ideal_solar_cell_0.5_μm_thick_by_direct_absorption_percent": 11.8}, "structure": {"cell": {"a": 4.93, "b": 7.187, "c": 8.388, "beta": 91.94}, "sites": [["Ba", "4e", 0.2342, 0.1369, 0.1636], ["Au", "4e", 0.3044, 0.6094, 0.045], ["H", "4e", 0.0749, 0.7332, 0.5996], ["H", "4e", 0.2817, 0.036, 0.8407]], "relaxed_in": "r²SCAN", "starting_structure": "a calculated one from the Alexandria database"}, "ground_state": {"method": "r²SCAN", "program": "dft", "energy_above_hull_meV_per_atom": 15, "magnetic_order": "none"}, "notes_on_the_results": {"notes": ["Every transition is moved up by 0.38 eV, which makes the least direct gap 2.27 eV, as in HSE06. The band gap in HSE06 is 1.69 eV, and without phonons nothing is absorbed between the two.", "The transition across r²SCAN's least direct gap, at the zone-boundary point k = (0.5, 0.5, −0.5), is allowed: its Kane energy 2|p|²/m is 1.05 eV, as a mean over polarisations. Several states lie at each end, and the Kane energy is summed over those at one end.", "Some polarisation reaches 1 per μm at 2.27 eV, and at 2.44 eV all of them do, a spread of 0.17 eV. The first polarisation lies at 11° from a and the last at 13° from c, 89° apart.", "Up to 9 eV, the mean ε₂, smoothed by 0.1 eV, has peaks of 8.6 at 3.7 eV and 9.6 at 4.3 eV.", "The mean index rises by 0.2554 from 656 to 486 nm, for an Abbe number of 7.6, which doesn't count, since the crystal absorbs at or near those wavelengths.", "Sunlight (AM1.5G) offers 22.9 mA/cm² above the band gap of 1.69 eV, of which a film 500 nm thick on a mirror, with no reflection at its front, absorbs 9.4 by direct transitions. With only the radiative loss of a perfect absorber with that gap, a film's efficiency would be 11.8%. With so indirect a gap a real film also absorbs with a phonon's help, as silicon does, and could be far more efficient.", "Spin–orbit coupling, which is left out, narrows the least direct gap by 0.06 eV, and may move the onsets by as much."]}, "run_times": {"this_property": ["HSE06 single point with band energies (16 atoms, 54 k-points, bands at 6 k-points): 29 s on 16 vCPUs (Intel Xeon).", "r²SCAN single point with independent-particle optics (16 atoms, 60 k-points, 30-point k-mesh for the optics, 141 bands, k·p interpolation between the k-points): 68 s on 4 vCPUs (Intel Xeon).", "r²SCAN single point with independent-particle optics (16 atoms, 60 k-points, 1 k-point for the optics, 46 empty bands): 24 s on 4 vCPUs (Intel Xeon).", "Together these used 14 vCPU-minutes."]}}